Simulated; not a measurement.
{"formula": "ZnMn3O7", "space_group": "R-3", "property": "orbital make-up of the electronic states", "method": {"name": "r²SCAN+U (U = 1.7 eV on Mn), with Löwdin's projections of the states", "program": "our DFT code", "known_error": "In our tests on eleven compounds of Cr to Ni, VASP's U, which acts on other orbitals than our DFT code's, gave the d states 1 to 9 points more of the valence edge, in one made the lowest empty state another band's, and moved the d states' centre up by up to 0.4 eV and the anion's p down by up to 0.6 in the five where those were compared, while another choice of orbitals often changes a share by 10 to 60% of itself."}, "notes": ["Our DFT code projects the states on free atoms' orbitals, made orthogonal by Löwdin's method, and our own script averages over energy, so counts and shares are approximate.", "A shell's centre is the mean energy of the middle 80% of its filled states, over all its element's atoms, and its marks are the means around their 10% and 90% points. Its count includes its share of the bonds, so a formally empty shell has one too.", "What a shell has below the lowest energy that is counted, as in the 2s bands of N, O and F, is left out, so its count can be short.", "In our tests against measurement (in arXiv:1505.05245 and arXiv:2007.11150), r²SCAN put the d states of Zn and Cd 1.6 to 3.2 eV too high.", "Energies are from the valence-band top, and states are counted down to −12 eV, or −17 for Zn 3d. A shell may have gaps between its marks, so its centre is a mean and needn't be a level. Weight in a distant band can pull a mark far out, and the centre too.", "The U lowers the filled states of the shell that it acts on and raises the empty ones, so these figures depend on its size.", "The shares of the highest filled and the lowest empty state are means over any states that are degenerate with them. Those within 0.3 eV can differ, since a flatter band nearby can outweigh that state.", "The rest of the states lies in shells that aren't named, such as most elements' outer s, or in no orbital, as between the atoms. Most metals' empty p shells aren't projected on, so their neighbours' counts and shares take in part of that weight.", "The remaining notes are on the crystal's structure and ground state.", "In our tests on oxides, the gap in r²SCAN with a U missed measured ones by 0.5 eV on average, and was about as often too wide as too narrow.", "r²SCAN+U can choose the wrong magnetic order, or give one to a crystal that really has none."], "values": {"filled_shells": {"Zn 3d": {"electrons_per_atom": 9.9, "centre_eV": -4.42, "lower_mark_eV": -5.6, "upper_mark_eV": -2.2}, "Mn 3d": {"electrons_per_atom": 4.8, "centre_eV": -3.91, "lower_mark_eV": -6.2, "upper_mark_eV": -1.4}, "O 2p": {"electrons_per_atom": 5.0, "centre_eV": -2.99, "lower_mark_eV": -5.7, "upper_mark_eV": -0.7}}, "shares_within_0.3_eV_of_the_valence_band_top_percent": {"O 2p": 78, "Mn 3d": 16, "Zn 3d": 5, "the rest": 2}, "shares_within_0.3_eV_of_the_conduction_band_bottom_percent": {"Mn 3d": 54, "O 2p": 35, "the rest": 11}, "shares_of_the_highest_filled_state_percent": {"O 2p": 75, "Mn 3d": 19, "Zn 3d": 4, "the rest": 2}, "shares_of_the_lowest_empty_state_percent": {"Mn 3d": 55, "O 2p": 32, "the rest": 13}, "other_spins_edge_below_the_valence_band_top_eV": 0.3, "other_spins_edge_above_the_conduction_band_bottom_eV": 0.64, "top_and_bottom_have_opposite_spins": false}, "structure": {"cell": {"a": 7.561, "c": 14.253}, "sites": [["Zn", "6c", 0, 0, 0.1269], ["Mn", "18f", 0.0496, 0.2445, 0.6654], ["O", "6c", 0, 0, 0.2641], ["O", "18f", 0.0445, 0.2378, 0.4002], ["O", "18f", 0.0532, 0.2585, 0.9276]], "relaxed_in": "r²SCAN+U (U = 1.7 eV on Mn)", "starting_structure": "a calculated one from the Materials Project"}, "ground_state": {"method": "r²SCAN+U", "program": "our DFT code", "energy_above_hull_meV_per_atom": 20, "magnetic_order": "ferromagnetic"}, "run_times": {"this_property": ["Our DFT code, r²SCAN+U single point with density of states (22 atoms, 5×5×5 k-mesh, 10×10×10 k-mesh for the density of states, spin-polarised): 61 s on 16 vCPUs (AMD EPYC)."]}}